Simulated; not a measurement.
{"formula": "Ag3PO4", "space_group": "P-43n", "property": "spin–orbit splittings at the band edges", "method": {"name": "r²SCAN with spin–orbit coupling", "program": "dft", "known_error": "In our tests on 11 semiconductors with no atom heavier than tellurium, r²SCAN's split-off energies were typically 5% under the measured ones (in Carrier and Wei, arXiv:cond-mat/0403409), while its gaps are usually too narrow, and its spin splittings have had only one test against measurement (Sakano et al., arXiv:1205.3005)."}, "notes": ["The bands, and so the gap, were made self-consistent with spin–orbit coupling, with no atom moved.", "The remaining notes are on the crystal's structure and ground state.", "A real form can lie above another if it is made at high pressure or temperature. DFT can also misrank two forms, as r²SCAN puts rutile above anatase, and hcp Co above bcc.", "r²SCAN puts Cu's and Ag's filled d levels too high, so such a compound's gap is typically 0.8 to 1.5 eV too narrow, and can close."], "caution": "The crystal's structure or ground state is in some doubt; see the notes after the results.", "values": {"r²SCAN_gap_without_the_coupling_eV": 0.59, "r²SCAN_gap_with_the_coupling_eV": 0.58, "valence_top_at": "M", "conduction_bottom_at": "Γ", "valence_spin_splitting_meV": 0, "valence_spin_splitting_coefficient_α_eV_Å": "under 0.05", "conduction_spin_splitting_meV": 0, "conduction_spin_splitting_coefficient_α_eV_Å": "under 0.05"}, "structure": {"cell": {"a": 6.019}, "sites": [["Ag", "6c", 0.25, 0.5, 0], ["P", "2a", 0, 0, 0], ["O", "8e", 0.1488, 0.1488, 0.1488]], "relaxed_in": "r²SCAN", "starting_structure": "a measured one from the Crystallography Open Database"}, "ground_state": {"method": "r²SCAN", "program": "dft", "energy_above_hull_meV_per_atom": 12, "magnetic_order": "none"}, "notes_on_the_results": {"notes": ["Without the coupling, neither edge is a threefold level that lies clear of the other bands, so no split-off energy is given.", "Spins at the valence edge: the band's two branches lie within 1 meV of each other. Near M they have no splitting that is linear in k, or one with a coefficient under 0.05 eV Å.", "Spins at the conduction edge: the band's two branches lie within 1 meV of each other. Near Γ they have no splitting that is linear in k, or one with a coefficient under 0.05 eV Å.", "The remaining notes are on the crystal's structure and ground state.", "The crystal lies 12 meV per atom above another structure of this formula, one built by analogy with a form of Ag₃VO₄, in space group C2/c."]}, "run_times": {"this_property": ["r²SCAN+SOC single point with band energies (16 atoms, 5×5×5 k-mesh, with a search for the band edges): 3.5 min on 16 vCPUs (AMD EPYC)."]}}